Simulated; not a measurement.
{"formula": "K3H2Cl", "space_group": "P-3m1", "property": "orbital make-up of the electronic states", "method": {"name": "r²SCAN+rVV10, with Löwdin's projections of the states", "program": "our DFT code", "known_error": "In our tests on 61 crystals, our DFT code and VASP agreed within 0.05 eV on a centre and 1 point on a share nine times in ten, but another choice of orbitals often changes a share by 10 to 60% of itself, and typically moves a centre by 0.1 eV, or by 0.3 for an early metal's d and 0.7 for a metal's p."}, "notes": ["Our DFT code projects the states on free atoms' orbitals, made orthogonal by Löwdin's method, and our own script averages over energy, so counts and shares are approximate.", "A shell's centre is the mean energy of the middle 80% of its filled states, over all its element's atoms, and its marks are the means around their 10% and 90% points. Its count includes its share of the bonds, so a formally empty shell has one too.", "Energies are from the valence-band top, and states are counted down to −12 eV, or −17 for K 3p and Cl 3p. A shell may have gaps between its marks, so its centre is a mean and needn't be a level. Weight in a distant band can pull a mark far out, and the centre too.", "The shares of the highest filled and the lowest empty state are means over any states that are degenerate with them. Those within 0.3 eV can differ, since a flatter band nearby can outweigh that state.", "The remaining notes are on the crystal's structure and ground state.", "The gap in r²SCAN+rVV10 is typically 20 to 30% too narrow, by our tests."], "caution": "Some of these results are doubtful; see the notes after them.", "values": {"filled_shells": {"K 3p": {"electrons_per_atom": 6.0, "centre_eV": -12.69, "lower_mark_eV": -12.9, "upper_mark_eV": -12.5}, "H 1s": {"electrons_per_atom": 1.6, "centre_eV": -0.17, "lower_mark_eV": -0.7, "upper_mark_eV": 0.0}, "Cl 3p": {"electrons_per_atom": 5.8, "centre_eV": -2.28, "lower_mark_eV": -2.6, "upper_mark_eV": -1.9}}, "shares_within_0.3_eV_of_the_valence_band_top_percent": {"H 1s": 86, "Cl 3p": 1, "the rest": 13}, "shares_within_0.3_eV_of_the_conduction_band_bottom_percent": {"H 1s": 2, "Cl 3p": 1, "the rest": 98}, "shares_of_the_highest_filled_state_percent": {"H 1s": 91, "Cl 3p": 1, "the rest": 8}, "shares_of_the_lowest_empty_state_percent": {"the rest": 100}}, "structure": {"cell": {"a": 4.135, "c": 10.177}, "sites": [["K", "1a", 0, 0, 0], ["K", "2d", "1/3", "2/3", 0.3109], ["H", "2d", "1/3", "2/3", 0.8445], ["Cl", "1b", 0, 0, 0.5]], "relaxed_in": "r²SCAN+rVV10", "starting_structure": "a calculated one from the Open Quantum Materials Database"}, "ground_state": {"method": "r²SCAN+rVV10", "program": "our DFT code", "energy_above_hull_meV_per_atom": 13, "magnetic_order": "none"}, "notes_on_the_results": {"notes": ["The highest energy at which K 3p holds most of the states is −12.39 eV, and the next band begins 9.60 eV above that.", "The rest of the states lies in shells that aren't named, such as most elements' outer s, or in no orbital, as between the atoms. At the conduction-band bottom it is so large that the named shells are a poor description. Most metals' empty p shells aren't projected on, so their neighbours' counts and shares take in part of that weight."]}, "run_times": {"this_property": ["Our DFT code, r²SCAN+rVV10 single point with density of states (6 atoms, 147 k-points, 1,536-point k-mesh for the density of states): 8 s on 16 vCPUs (Intel Xeon)."]}}